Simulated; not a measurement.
{"material": "I4/mcm CuAl₂(110) on P2₁/c MoO₂(010)", "family": "joints between two conductors", "design": {"substrate": "MoO2", "film": "CuAl2", "fit": 1}, "method": "One abrupt interface between two stoichiometric slabs in vacuum, at 0 K, with the film strained to the substrate. Indices are on the axes of each space group's standard setting. Each crystal was relaxed beforehand in r²SCAN+rVV10 in VASP. The learned potential PET-MAD ranked its faces and endings, and with D3 chose the arrangement, and but for magnetic metals and some other magnets set the film's thinning and inner displacements and each slab's far face, which DFT holds as they are. r²SCAN+rVV10 in our DFT code (PAW, 480 eV, dipole correction) relaxed up to 6 Å on each side of the interface, and the same atoms of each slab alone, for up to three pairs of endings. The values are those of the pair with the highest work of separation less the cost of its two cuts, which is the potential's less what the bare slabs gain in DFT.", "check_against_measurements": {"summary": "The works were compared with published values for 30 pairs. The 6 pairs of solid elements, whose values rest on estimated surface energies, were 0.27 J/m² off (root mean square), but the 24 of a metal on a carbide, nitride or boride, mostly measured as liquid drops and then raised by 28% (the median by which the solid metals' calculated surface energies exceed their liquids' measured surface tensions), were 1.3 J/m² too high on average, and their differences hardly beat predicting none (1.15 against 1.26 J/m²). The work functions of 41 faces, nearly all of elements, were 0.31 eV off, and 0.11 eV too low on average. Works between other compounds, and the distance, are unchecked. About a fifth of the library was added after this comparison: most of its magnets, ordered alloys and semimetals, every crystal of over 24 atoms, and those with Pr, Nd or a noble gas.", "properties": {"work of separation": {"bar": "missed, with an error in a change of 1.18 J/m², against a bar of 0.45 and 1.44 for predicting no change", "least_change_taken_as_resolved": "1.45 J/m²"}, "contact potential": {"bar": "missed, with an error in a change of 0.41 eV, against a bar of 0.30 and 0.82 for predicting no change", "least_change_taken_as_resolved": "0.45 eV"}}}, "warnings": ["MoO₂ is taken to have no magnetic order, and so has no spin here, whether or not r²SCAN would give it a moment.", "Nothing tests how far the two crystals would react in time, or whether this interface could be grown. Other faces, endings or oxygen contents can give very different values."], "substrate": {"formula": "MoO2", "space_group": "P2_1/c", "lattice_lengths_A": [5.534, 4.865, 5.636], "face": "(010)", "cells_in_the_ending": 1, "outer_planes_before_relaxing": "O₂, Mo₂ at 1.1 Å, O₂ at 2.1 Å, O₂ at 2.5 Å", "on_the_relaxed_bare_face": "each element's outermost atom lies at a depth of 0.0 Å for O and 1.3 Å for Mo", "bare_work_function_eV": 6.1}, "film": {"formula": "CuAl2", "space_group": "I4/mcm", "lattice_lengths_A": [5.99, 5.99, 4.791], "face": "(110)", "cells_in_the_ending": 1, "outer_planes_before_relaxing": "Al₂, Al at 1.3 Å, Cu₂ at 2.1 Å, Al at 2.9 Å", "on_the_relaxed_bare_face": "each element's outermost atom lies at a depth of 0.0 Å for Al and 2.1 Å for Cu", "note": "The lattice lengths are the unstrained crystal's, and the bare levels the strained film's.", "bare_work_function_eV": 4.51}, "fit": "4 cells of CuAl₂(110) on 3 of MoO₂(010), with [001] along [201], in 80.9 Å² and 162 atoms; the film is strained by +0.2% and −0.5% in the plane and +0.2% along its normal", "values": {"work_of_separation_J_per_m2": 2.5, "shortest_distance_across_A": 1.81, "contact_potential_eV": -1.59}, "standard_errors": {}, "definitions": {"work_of_separation_J_per_m2": "The energy to part the interface into two relaxed slabs, with the film still strained.", "shortest_distance_across_A": "The shortest distance between an atom of the substrate and one of the film.", "contact_potential_eV": "The film's work function less the substrate's, on the bare faces that join."}, "search": ["the learned potential PET-MAD, with D3's dispersion, relaxed 32 placings of 2 pairs of endings, and has a work of separation of 2.25 J/m² for this one", "MoO₂ ends, before relaxing and in one cell of its face, in O₂, Mo₂ at 1.1 Å, O₂ at 2.1 Å, O₂ at 2.5 Å", "CuAl₂ ends, before relaxing and in one cell of its face, in Al₂, Al at 1.3 Å, Cu₂ at 2.1 Å, Al at 2.9 Å"], "other_endings": ["in the same DFT with CuAl₂ ending in Al, Cu₂ at 0.8 Å, Al at 1.5 Å, Al₂ at 2.9 Å, which ranks 1.04 J/m² behind: contact potential −1.64 eV and work of separation 1.46 J/m², with a bare work function of 4.46 eV for CuAl₂ and Al–O nearest across (its joined cell's furthest atom, of Al, moved 0.52 Å)"], "bonding": "shortest distance across 1.81 Å (Al–O, the film's atom first); contacts within 1.17 times their covalent radii and 0.7 Å of both atoms' shortest: Al–O 16.1 per nm² at 1.81–2.06 Å, Al–Mo 2.5 per nm² at 3.05–3.08 Å", "structure": {"cell_A": [[-8.232, 4.871, 0.0], [-8.369, -4.871, 0.0], [0.0, 0.0, 38.4]], "symbols": "O O Mo Mo O O O O Mo Mo O O O O Mo Mo O O O O Mo Mo O O O O Mo Mo O O O O Mo Mo O O O O Mo Mo O O O O Mo Mo O O O O Mo Mo O O O O Mo Mo O O O O Mo Mo O O O O Mo Mo O O O O Mo Mo O O O O Mo Mo O O O O Mo Mo O O Al Cu Cu Al Al Al Al Cu Cu Al Al Al Al Cu Cu Al Al Al Al Cu Cu Al Al Al Al Cu Cu Al Al Al Al Cu Cu Al Al Al Al Cu Cu Al Al Al Al Cu Cu Al Al Al Al Cu Cu Al Al Al Al Cu Cu Al Al Al Al Cu Cu Al Al Al Al Cu Cu Al Al Al", "substrate_atoms": 90, "positions_from_the_learned_potential_A": [[-10.91, 0.01, 7.21], [-11.92, 2.7, 7.5], [-6.16, 1.09, 8.55], [-4.8, -1.11, 8.65], [-7.83, 1.94, 9.42], [-9.24, 4.24, 9.48], [-10.61, 1.83, 9.87], [-3.63, -0.44, 9.95], [-9.01, 1.38, 10.97], [-10.31, 3.48, 11.03], [-7.43, 0.44, 11.91], [-8.68, 3.04, 12.02], [-10.11, 0.59, 12.33], [-11.56, 2.87, 12.42], [-6.2, 1.04, 13.37], [-4.86, -1.04, 13.45], [-7.76, 1.99, 14.36], [-9.2, 4.27, 14.47], [-10.63, 1.83, 14.77], [-3.64, -0.47, 14.87], [-8.98, 1.38, 15.78], [-10.32, 3.48, 15.87], [-7.44, 0.49, 16.77], [-8.75, 2.97, 16.94], [-10.14, 0.59, 17.23], [-11.53, 2.86, 17.37], [-6.17, 1.05, 18.32], [-4.9, -1.02, 18.35], [-7.99, 1.63, 19.34], [-1.2, -0.59, 19.27], [-5.37, 0.01, 7.21], [-6.39, 2.7, 7.5], [-9.0, -3.78, 8.55], [-7.5, 3.77, 8.65], [-10.67, -2.93, 9.42], [-12.08, -0.64, 9.48], [-5.08, 1.83, 9.87], [-14.7, -0.44, 9.95], [-3.47, 1.38, 10.97], [-13.15, -1.39, 11.03], [-1.9, 0.44, 11.91], [-11.52, -1.84, 12.02], [-4.58, 0.59, 12.33], [-6.03, 2.87, 12.42], [-9.04, -3.83, 13.37], [-7.56, 3.83, 13.45], [-10.59, -2.89, 14.35], [-12.05, -0.6, 14.46], [-5.09, 1.82, 14.76], [-14.7, -0.45, 14.87], [-3.45, 1.37, 15.8], [-13.15, -1.42, 15.86], [-1.89, 0.46, 16.8], [-11.52, -1.88, 16.87], [-4.55, 0.62, 17.23], [-6.02, 2.9, 17.32], [-8.99, -3.75, 18.23], [-7.61, 3.81, 18.21], [-10.89, -3.11, 19.4], [-12.26, -0.82, 19.34], [-16.44, 0.01, 7.21], [-9.22, -2.17, 7.5], [-11.7, 1.09, 8.55], [-10.34, -1.11, 8.65], [-5.13, -2.93, 9.42], [-6.54, -0.64, 9.48], [-7.92, -3.04, 9.87], [-9.17, -0.44, 9.95], [-6.31, -3.49, 10.97], [-7.61, -1.39, 11.03], [-12.97, 0.44, 11.91], [-5.98, -1.84, 12.02], [-7.41, -4.29, 12.33], [-8.86, -2.0, 12.42], [-11.74, 1.04, 13.37], [-10.4, -1.04, 13.45], [-5.05, -2.89, 14.35], [-6.51, -0.6, 14.44], [-7.91, -3.03, 14.77], [-9.17, -0.44, 14.86], [-6.27, -3.46, 15.77], [-7.58, -1.36, 15.87], [-13.04, 0.39, 16.81], [-5.92, -1.82, 16.84], [-7.37, -4.27, 17.23], [-8.79, -1.93, 17.31], [-11.79, 1.03, 18.16], [-10.41, -1.08, 18.32], [-5.34, -2.94, 19.19], [-6.89, -0.8, 19.17], [-7.7, -3.57, 31.19], [-7.6, 3.73, 30.76], [-1.42, 0.08, 30.75], [-13.88, 0.08, 30.04], [-8.38, -4.76, 28.65], [-7.02, -2.39, 28.65], [-13.88, 0.08, 27.31], [-1.43, 0.08, 26.56], [-7.6, 3.73, 26.55], [-7.7, -3.57, 25.78], [-14.53, -1.11, 24.51], [-13.24, 1.27, 24.51], [-7.85, -3.43, 23.08], [-7.6, 3.67, 22.5], [-1.44, 0.09, 22.35], [-13.89, 0.08, 22.05], [-16.47, 0.05, 20.51], [-6.96, -2.51, 19.94], [-3.52, -1.13, 31.19], [-11.78, 1.3, 30.76], [-5.61, -2.36, 30.75], [-9.69, 2.52, 30.04], [-4.2, -2.32, 28.65], [-2.84, 0.05, 28.65], [-9.69, 2.52, 27.31], [-5.61, -2.35, 26.56], [-11.78, 1.3, 26.55], [-3.52, -1.14, 25.78], [-10.35, 1.34, 24.51], [-9.04, 3.7, 24.51], [-3.63, -1.05, 23.11], [-11.8, 1.26, 22.49], [-5.64, -2.33, 22.32], [-9.7, 2.51, 22.03], [-12.3, 2.45, 20.44], [-2.76, -0.09, 20.03], [-11.82, -1.13, 31.19], [-3.48, 1.3, 30.76], [-5.54, 2.52, 30.75], [-9.76, -2.35, 30.04], [-12.5, -2.32, 28.65], [-11.14, 0.05, 28.65], [-9.76, -2.35, 27.31], [-5.54, 2.52, 26.56], [-3.48, 1.3, 26.55], [-11.82, -1.14, 25.78], [-10.44, -3.52, 24.44], [-9.05, -1.18, 24.44], [-11.62, -1.28, 23.05], [-3.45, 1.27, 22.21], [-5.43, 2.51, 22.35], [-9.7, -2.4, 20.87], [-4.3, 2.35, 19.86], [-11.13, 0.1, 20.5], [-7.64, 1.3, 31.19], [-7.67, -1.14, 30.76], [-9.72, 0.08, 30.75], [-5.58, 0.08, 30.04], [-8.31, 0.11, 28.65], [-6.95, 2.48, 28.65], [-5.58, 0.08, 27.31], [-9.73, 0.08, 26.56], [-7.67, -1.14, 26.55], [-7.63, 1.3, 25.78], [-6.26, -1.09, 24.43], [-4.88, 1.24, 24.44], [-7.45, 1.16, 23.05], [-7.64, -1.13, 22.13], [-9.63, 0.09, 22.37], [-5.42, 0.08, 21.15], [-8.47, -0.03, 19.88], [-6.91, 2.55, 20.45]], "relaxed_positions_A": [[-10.91, 0.01, 7.21], [-11.92, 2.7, 7.5], [-6.16, 1.09, 8.55], [-4.8, -1.11, 8.65], [-7.83, 1.94, 9.42], [-9.24, 4.24, 9.48], [-10.61, 1.83, 9.87], [-3.63, -0.44, 9.95], [-9.01, 1.38, 10.97], [-10.31, 3.48, 11.03], [-7.43, 0.44, 11.91], [-8.68, 3.04, 12.02], [-10.11, 0.59, 12.33], [-11.56, 2.87, 12.42], [-6.2, 1.04, 13.37], [-4.86, -1.04, 13.45], [-7.76, 1.99, 14.35], [-9.21, 4.26, 14.46], [-10.63, 1.83, 14.77], [-3.64, -0.48, 14.88], [-8.97, 1.37, 15.79], [-10.33, 3.46, 15.86], [-7.44, 0.49, 16.77], [-8.7, 2.99, 16.89], [-10.12, 0.62, 17.22], [-11.5, 2.86, 17.38], [-6.15, 1.06, 18.35], [-4.89, -0.99, 18.39], [-7.98, 1.68, 19.33], [-1.16, -0.54, 19.32], [-5.37, 0.01, 7.21], [-6.39, 2.7, 7.5], [-9.0, -3.78, 8.55], [-7.5, 3.77, 8.65], [-10.67, -2.93, 9.42], [-12.08, -0.64, 9.48], [-5.08, 1.83, 9.87], [-14.7, -0.44, 9.95], [-3.47, 1.38, 10.97], [-13.15, -1.39, 11.03], [-1.9, 0.44, 11.91], [-11.52, -1.84, 12.02], [-4.58, 0.59, 12.33], [-6.03, 2.87, 12.42], [-9.04, -3.83, 13.37], [-7.56, 3.83, 13.45], [-10.59, -2.89, 14.36], [-12.04, -0.6, 14.47], [-5.1, 1.83, 14.76], [-14.7, -0.44, 14.88], [-3.48, 1.37, 15.8], [-13.16, -1.41, 15.87], [-1.91, 0.44, 16.81], [-11.53, -1.91, 16.9], [-4.55, 0.62, 17.23], [-6.02, 2.91, 17.32], [-9.0, -3.81, 18.14], [-7.63, 3.82, 18.2], [-10.73, -3.01, 19.43], [-12.25, -0.8, 19.39], [-16.44, 0.01, 7.21], [-9.22, -2.17, 7.5], [-11.7, 1.09, 8.55], [-10.34, -1.11, 8.65], [-5.13, -2.93, 9.42], [-6.54, -0.64, 9.48], [-7.92, -3.04, 9.87], [-9.17, -0.44, 9.95], [-6.31, -3.49, 10.97], [-7.61, -1.39, 11.03], [-12.97, 0.44, 11.91], [-5.98, -1.84, 12.02], [-7.41, -4.29, 12.33], [-8.86, -2.0, 12.42], [-11.74, 1.04, 13.37], [-10.4, -1.04, 13.45], [-5.06, -2.88, 14.34], [-6.51, -0.6, 14.45], [-7.91, -3.02, 14.77], [-9.16, -0.45, 14.88], [-6.26, -3.44, 15.77], [-7.58, -1.37, 15.88], [-13.03, 0.42, 16.82], [-5.89, -1.82, 16.85], [-7.37, -4.26, 17.21], [-8.8, -1.97, 17.33], [-11.79, 1.04, 18.16], [-10.43, -0.99, 18.3], [-5.3, -2.92, 19.21], [-6.93, -0.84, 19.2], [-7.73, -3.53, 31.21], [-7.63, 3.77, 30.77], [-1.45, 0.12, 30.76], [-13.91, 0.12, 30.05], [-8.41, -4.72, 28.66], [-7.05, -2.35, 28.66], [-13.91, 0.12, 27.32], [-1.46, 0.12, 26.57], [-7.63, 3.77, 26.57], [-7.73, -3.53, 25.79], [-14.55, -1.08, 24.54], [-13.28, 1.3, 24.53], [-7.79, -3.45, 23.15], [-7.61, 3.65, 22.53], [-1.42, 0.12, 22.37], [-13.89, 0.08, 22.06], [-16.42, 0.09, 20.55], [-6.88, -2.48, 20.06], [-3.55, -1.09, 31.21], [-11.81, 1.34, 30.77], [-5.64, -2.32, 30.76], [-9.72, 2.56, 30.05], [-4.23, -2.28, 28.66], [-2.87, 0.09, 28.66], [-9.72, 2.56, 27.32], [-5.64, -2.31, 26.57], [-11.81, 1.34, 26.57], [-3.55, -1.1, 25.79], [-10.37, 1.36, 24.54], [-9.08, 3.74, 24.53], [-3.6, -1.03, 23.15], [-11.8, 1.25, 22.53], [-5.62, -2.3, 22.35], [-9.71, 2.52, 22.05], [-12.27, 2.48, 20.49], [-2.75, -0.04, 20.05], [-11.85, -1.09, 31.21], [-3.51, 1.34, 30.77], [-5.57, 2.55, 30.76], [-9.79, -2.31, 30.05], [-12.53, -2.28, 28.66], [-11.17, 0.09, 28.66], [-9.79, -2.31, 27.32], [-5.57, 2.56, 26.57], [-3.51, 1.34, 26.57], [-11.85, -1.1, 25.79], [-10.46, -3.48, 24.46], [-9.08, -1.17, 24.47], [-11.63, -1.26, 23.09], [-3.45, 1.29, 22.22], [-5.42, 2.54, 22.38], [-9.73, -2.41, 21.13], [-4.23, 2.33, 19.79], [-11.12, 0.1, 20.54], [-7.67, 1.34, 31.21], [-7.7, -1.1, 30.77], [-9.75, 0.12, 30.76], [-5.61, 0.12, 30.05], [-8.34, 0.15, 28.66], [-6.98, 2.52, 28.66], [-5.61, 0.12, 27.32], [-9.76, 0.12, 26.57], [-7.7, -1.1, 26.57], [-7.66, 1.34, 25.79], [-6.29, -1.05, 24.45], [-4.89, 1.26, 24.47], [-7.45, 1.16, 23.08], [-7.65, -1.14, 22.17], [-9.63, 0.1, 22.39], [-5.44, 0.1, 21.19], [-8.46, -0.01, 19.86], [-6.87, 2.53, 20.49]], "largest_force_eV_per_A": 0.065}, "run_times": ["structure search with the learned potential PET-MAD and D3 (162 atoms): 396 s on 16 vCPUs (AMD EPYC).", "r²SCAN+rVV10 relaxation of a slab in our DFT code, 5 runs (72 to 162 atoms): 53 to 514 s each on 16 vCPUs (Intel Xeon).", "r²SCAN+rVV10 single point of a slab in our DFT code, 5 runs (72 to 162 atoms): 76 to 428 s each on 16 vCPUs (Intel Xeon)."]}